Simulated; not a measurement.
{"formula": "C16H14N2O3S2", "space_group": "P-1", "property": "effective masses", "method": {"name": "r²SCAN+rVV10 without spin–orbit coupling or phonons, as the bare bands' conductivity masses, averaged over each edge's carriers at 300 K", "program": "The DFT code and BoltzTraP2 26.3.1"}, "notes": ["A carrier's mass is the harmonic mean over directions.", "The distance to the next band is the least at one k-point, among the states within 0.1 eV of the edge.", "A density-of-states mass gives the effective density of states at 300 K, and can lie under the conductivity mass where a band isn't parabolic.", "Values are capped at 50 mₑ. A heavier mass is only rough, and the interpolation's noise can make it far too light.", "Coordinates of k are in the reciprocal axes of the conventional cell.", "The remaining notes are on the crystal's structure and ground state.", "In a crystal of molecules, the gap in r²SCAN+rVV10 was typically 35 to 45% narrower than by G₀W₀ in our tests."], "structure": {"cell": {"a": 7.033, "b": 7.729, "c": 13.938, "alpha": 83.02, "beta": 88.18, "gamma": 82.29}, "sites": [["C", "2i", 0.0223, 0.0304, 0.3584], ["C", "2i", 0.1504, 0.1423, 0.9652], ["C", "2i", 0.1634, 0.4583, 0.8995], ["C", "2i", 0.1672, 0.6829, 0.3529], ["C", "2i", 0.2246, 0.5119, 0.6015], ["C", "2i", 0.2301, 0.5279, 0.4998], ["C", "2i", 0.2593, 0.2915, 0.9303], ["C", "2i", 0.2636, 0.5955, 0.8633], ["C", "2i", 0.305, 0.3591, 0.6546], ["C", "2i", 0.3205, 0.3822, 0.455], ["C", "2i", 0.3195, 0.4071, 0.3528], ["C", "2i", 0.3962, 0.2165, 0.6093], ["C", "2i", 0.4046, 0.2288, 0.5101], ["C", "2i", 0.4373, 0.5995, 0.1096], ["C", "2i", 0.4599, 0.2656, 0.9263], ["C", "2i", 0.4633, 0.5644, 0.8581], ["H", "2i", -0.0036, 0.1852, 0.9672], ["H", "2i", 0.0083, 0.4819, 0.9025], ["H", "2i", -0.0049, 0.8427, 0.686], ["H", "2i", 0.1117, -0.0065, 0.6041], ["H", "2i", 0.1346, 0.0268, 0.4109], ["H", "2i", 0.1566, 0.6223, 0.6365], ["H", "2i", 0.1939, 0.0845, 0.0379], ["H", "2i", 0.1783, 0.0395, 0.9173], ["H", "2i", 0.188, 0.7244, 0.8395], ["H", "2i", 0.2994, 0.3479, 0.7328], ["H", "2i", 0.2825, 0.6202, 0.1145], ["H", "2i", 0.4606, 0.0994, 0.6535], ["H", "2i", 0.4783, 0.1241, 0.4726], ["H", "2i", 0.4638, 0.863, 0.0498], ["O", "2i", 0.2157, 0.2937, 0.1615], ["O", "2i", 0.4121, 0.2698, 0.3086], ["O", "2i", 0.4732, 0.9006, 0.8176], ["N", "2i", 0.1544, 0.6804, 0.4469], ["N", "2i", 0.2424, 0.549, 0.3019], ["S", "2i", 0.0923, 0.8727, 0.2751], ["S", "2i", 0.4116, 0.2641, 0.1906]], "relaxed_in": "r²SCAN+rVV10", "starting_structure": "a measured one from the Crystallography Open Database"}, "values": {"electron_mass_mₑ": 20, "electron_masses_by_direction_mₑ": {"at 3° from b": 11, "at 4° from the normal to the bc plane": 25, "at 4° from the normal to the ab plane": "over 50"}, "electron_density_of_states_mass_mₑ": 9.7, "effective_density_of_conduction_states_at_300_K_per_cm3": 7.6e+20, "conduction_bottom_at": "zone-boundary point k = (0, 0, 0.5)", "distance_to_the_next_conduction_band_eV": 0.01, "hole_mass_mₑ": 8.6, "hole_masses_by_direction_mₑ": {"along a": 2.9, "normal to the ac plane": "over 50", "at 2° from c": "over 50"}, "hole_density_of_states_mass_mₑ": 8.9, "effective_density_of_valence_states_at_300_K_per_cm3": 6.6e+20, "valence_top_at": "zone-boundary point k = (0.5, 0.5, 0.5)", "distance_to_the_next_valence_band_eV": 0.19}, "ground_state": {"method": "r²SCAN+rVV10", "program": "dft", "energy_above_hull_meV_per_atom": 232, "magnetic_order": "none"}, "notes_on_the_results": {"notes": ["Electrons, whose edge lies at the zone-boundary point k = (0, 0, 0.5): 10.9 mₑ at 3° from b, 25.1 at 4° from the normal to the bc plane and 66 at 4° from the normal to the ab plane, with a harmonic mean of 20.5. Their density-of-states mass, with all bands and valleys, is 9.74 mₑ. At the edge's own wavevector, the next band lies 0.21 eV higher. Among the states within 0.1 eV of the edge, that vertical distance falls to about 0.01 eV.", "Holes, whose edge lies at the zone-boundary point k = (0.5, 0.5, 0.5): 2.89 mₑ along a, 770 normal to the ac plane and 2100 at 2° from c, with a harmonic mean of 8.63. Their density-of-states mass, with all bands and valleys, is 8.86 mₑ. At the edge's own wavevector, the next band lies 0.36 eV lower. Among the states within 0.1 eV of the edge, that vertical distance falls to about 0.19 eV."], "on_the_method": {"known_error": "We have no test on crystals of molecules or on bands as narrow as its electrons' and holes', whose masses depend strongly on the functional, and whose real carriers often hop as small polarons."}}, "run_times": {"this_property": ["r²SCAN+rVV10 single point with band energies, 5 runs (74 atoms, 18 k-points): from 10 s (bands at 1 k-point) to 1.8 min (bands at 320 k-points) on 16 vCPUs, summing to 5.1 min.", "BoltzTraP2, band interpolation and Boltzmann transport (74 atoms, 6 bands, 305 irreducible k-points): 2 s on 4 vCPUs (Intel Xeon).", "Together these used 81 vCPU-minutes."]}}